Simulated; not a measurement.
{"title": "A matched pair for the selective deposition of B-doped Si or SiGe: B₂H₆, with no inhibitor, on H-terminated Si(110) and on SiO₂", "precursor": "B₂H₆ [diborane]", "series": ["Selective deposition: B₂H₆ [diborane], with no inhibitor, on two surfaces. The first is each member in turn, and the second is amorphous SiO₂ with 4.1 OH per nm²", "Selective deposition: each precursor, with no inhibitor, on two surfaces. The first is Si(110), with one H on each top Si atom, and the second is amorphous SiO₂ with 4.1 OH per nm²"], "method": "Plane-wave PAW DFT, on periodic slabs. Learned potentials quenched any glass and proposed the poses and paths, and r²SCAN+rVV10 refined the lowest, so it gives the structures, bond lengths and charges. The other functionals' energies are single points on those structures, with hybrids only where the slab has a gap. A lower pose or path may exist, and only a few sorts of first reaction were searched.", "known_errors": "Such calculations failed our test of whether they predict a measured selectivity. A kinetic rule, which we fixed beforehand, turned their energies into a call of growth on one surface, on the other, or with no selectivity. It was right for 22 of 50 published cases (44%), where always saying “no selectivity” is right for 25. Of the 25 selective cases it got 6 and had 3 backwards, and it called 9 of the other 25 selective. Where all the functionals agreed it was right for 19 of 38. On 24 further cases it got 11, as does that same guess. This tests the slabs, the energies and that rule together, and says nothing of any one energy's accuracy. The simpler comparisons of rates that are given here weren't tested themselves, and neither they nor the methods' agreement should be read as a forecast of whether or where a film grows. Each surface is one small, ideal patch, which is taken to stay as it is. A rate is that of the most reactive site that was found, however scarce, so a face with few such sites can seem as reactive as one with many. Steps, grain boundaries, dirt, later reactions, the precursor's decomposition in the gas and the growth of nuclei are left out, so a ratio of first steps' rates isn't a film's selectivity. This method's transition states missed our check against measurements: r²SCAN+rVV10 put 18 of 19, mostly of small molecules on silicon and metals, lower against the gas than experiments do, and was off by 0.38 eV on average (76% of their mean size, or 3.7 decades in a rate at 250 °C), and rev-vdW-DF2 by 0.30 eV (59%). A second check judged r²SCAN+rVV10's mean errors by pass marks that we fixed beforehand. Its measurements are mostly of small molecules, and its desorptions mostly of weakly bound ones, near 200 K. The 55 free-energy barriers to desorption from metals were 22% off, mostly too high, which passes, but is no better than guessing one value for all (rev-vdW-DF2 was 30% off, mostly too low, and misses). Without Au and Ag r²SCAN+rVV10's error is 32%, which would miss. The 31 on bare oxides and graphite were 18% off, which passes (rev-vdW-DF2 was 29% off, and misses). The 20 prefactors of desorption were 1.5 decades off, mostly too high, which only just passes, but is no better than guessing one value for all. The 16 free-energy barriers to a first reaction on metals were 26% off, mostly too low, which misses (rev-vdW-DF2 was 26% off, mostly too low, and misses). The 14 free-energy barriers to a layer's decomposition on metals were 51% off, mostly too high, which misses, and is no better than guessing one value for all (rev-vdW-DF2 was 50% off, and misses). The worst was four times too high, in a perfect layer that left its fragments no free site, and 3 more layers gave no value. The 10 chances that a precursor reacts at a collision were 4.2 decades off, too high in 8, which misses, and is no better than guessing one value for all (rev-vdW-DF2 was 4.0 decades off, too high in 8, and misses). About half of those references are our estimates from the dose that saturates a face, whereas the calculation is for its best site. The 12 chances that H₂ or CH₄ reacts at a collision with a metal were 1.6 decades off, too high in 12, which passes (rev-vdW-DF2 was 1.0 decades off, too high in 10, and passes). The 43 full layers' densities were 27% off, which misses. On metals the outcome was right for 42 of 43 molecules that react on heating, and 18 of 27 that leave whole, which misses. Another 5 of its slowest cases hadn't ended. No rate was checked for a precursor of Mo, Ru or Hf, on a native oxide, or for any precursor on a layer. The SiO₂ slab isn't in its lowest form. The values here count from the slab as it was prepared, unless they say otherwise.", "definitions": "Energies are electronic ones, in eV, with no zero-point term. A binding energy, a top and a reaction energy count from the surface and the molecule apart, and are negative where they lie lower. A reaction's top is its highest saddle, or what stands in for one, and its products may lie higher still. Its barrier is that top above the whole molecule's bound state, as it's given. No barrier was searched between that state and the gas or a path's start, so the desorption barrier is taken as the binding's size. A reaction's values are those of the site where its path was followed, and its product may lie lower at another. A table of the fastest reaction's rates takes each method's own fastest at each temperature. A star marks what is bound to the surface, and ·H a molecule or ligand that has taken up a hydrogen.", "rates": {"about": "Rates are by transition-state theory, from each named method's energies on r²SCAN+rVV10's structures, with a value for each temperature. The spread is the range of the methods' logarithms. rev-vdW-DF2 and optB88-vdW are close kin, so their agreement shows little. Gases are ideal, with their translation, rigid rotation, symmetry number and spin. Calculated vibrations are r²SCAN+rVV10's harmonic ones, of the whole molecule and of the surface's light atoms that it engages. A small imaginary one counts as real, and any under 50 cm⁻¹ is raised to that. Estimated vibrations come from a rule of ours, which turns a gas's rigid motions into soft vibrations and is fitted to calculated ones, so their prefactors are only typical ones. On 919 calculated states, most of them outside that fit, it misses the free energy's thermal part by 12% on average (about 13-fold in a rate at 280 °C), and by far more with bulky ligands, so it's shifted to match a like calculated state where there is one. Every site is taken to cover 0.2 nm², to match the calculated one, to ignore its neighbours and to trap each molecule that strikes it while it's empty. Desorption follows from that by detailed balance. “At once” marks a constant over kT/h, about 10¹³ s⁻¹, where this theory fails and no spread is given. A reaction's rate is how fast an unreacted site is converted for good, if that were its only reaction. A product can fall back until its by-product leaves, or until a further step uses it up, which is assumed to take a second. Only the time that a site spends unreacted is counted, so a rate can exceed that step's. The rate includes the wait for a molecule, so it can't exceed the collisions, and methods that all reach that limit may still differ on the barrier. Tunnelling, other conformers and a weakly bound molecule's free gliding are left out, so the spread isn't the whole error. These are single steps on an ideal face, and not rates of growth.", "celsius": [400, 500, 600], "pressures_Pa": {"precursor": 10}}, "surfaces": {"H-terminated Si(110)": {"is": "Si(110), with one H on each top Si atom", "slab's_band_edges_from_the_vacuum_eV": {"r²SCAN+rVV10": {"highest_filled": -5.3, "lowest_empty": -3.23}, "HSE06-D3(BJ)": {"highest_filled": -5.52, "lowest_empty": -3.02}}}, "SiO₂": {"is": "amorphous SiO₂ with 4.1 OH per nm²", "note": "This is one patch of 1.5 nm² of one glass, whose sites differ from each other and from other patches'. It has strained small rings, and hollows about 5 Å deep.", "slab's_band_edges_from_the_vacuum_eV": {"r²SCAN+rVV10": {"highest_filled": -8.15, "lowest_empty": -1.93}, "HSE06-D3(BJ)": {"highest_filled": -9.09, "lowest_empty": -1.75}}}}, "precursor_on_the_clean_surfaces": {"H-terminated Si(110)": {"cell": "1.25 nm², 84 atoms before the gas, 2×2 k-points and 510 eV", "whole_molecule": {"held_by": "no bond or hydrogen bond, going by distances", "shortest_distances_Å": {"its B to the face's H": 2.9}, "binding_energy_eV": {"r²SCAN+rVV10": -0.18, "rev-vdW-DF2": -0.2, "optB88-vdW": -0.26, "HSE06-D3(BJ)": -0.23, "ωB97M-V": -0.23, "spread": "0.08 eV (44%)"}, "vibrations": "calculated", "desorption": {"log10_rate_constant_per_second": {"r²SCAN+rVV10": ["at once", "at once", "at once"], "rev-vdW-DF2": ["at once", "at once", "at once"], "optB88-vdW": [13.1, 13.2, 13.2], "HSE06-D3(BJ)": ["at once", "at once", "at once"], "ωB97M-V": ["at once", "at once", "at once"]}}}, "fastest_reaction_by_r²SCAN+rVV10_at_500_C": {"equation": "Si–H* + B₂H₆ → Si–B₂H₅* + H₂", "doubts": ["Some of these results are doubtful; see the notes after them."], "sort": "exchange of its H with the face's Si–H", "lengths_at_its_top_Å": {"Si–H, parting": 2.26, "B–H, parting": 2.45, "H–H, forming": 1.04, "B–Si, forming": 2.09}, "barrier_eV": {"r²SCAN+rVV10": 1.71, "rev-vdW-DF2": 1.68, "optB88-vdW": 1.82, "HSE06-D3(BJ)": 1.7, "ωB97M-V": 2.09, "spread": "0.41 eV (24%)"}, "top_eV": {"r²SCAN+rVV10": 1.53, "rev-vdW-DF2": 1.48, "optB88-vdW": 1.55, "HSE06-D3(BJ)": 1.47, "ωB97M-V": 1.86, "spread": "0.39 eV (25%)"}, "reaction_energy_with_the_by_product_in_the_gas_eV": {"r²SCAN+rVV10": 0.13, "rev-vdW-DF2": 0.07, "optB88-vdW": 0.05, "HSE06-D3(BJ)": 0.06, "ωB97M-V": 0.15, "spread": "0.10 eV (77%)"}, "vibrations": "calculated", "log10_prefactor_per_second_at_500_C": 11.7, "notes_on_the_results": {"doubts": ["Another proposed path, which might be lower, came to nothing in DFT."]}}, "log10_rate_of_the_fastest_reaction_per_site_per_second": {"r²SCAN+rVV10": [-9.6, -8.1, -6.9], "rev-vdW-DF2": [-9.3, -7.8, -6.6], "optB88-vdW": [-9.8, -8.2, -7.0], "HSE06-D3(BJ)": [-9.1, -7.7, -6.5], "ωB97M-V": [-12.0, -10.2, -8.8], "spread": [2.9, 2.5, 2.3]}, "other_reactions": [{"equation": "B₂H₆ → B₂H₅* + H*, opening one of the face's Si–Si bonds", "r²SCAN+rVV10": {"top_eV": 2.68, "reaction_energy_eV": 0.56}}]}, "SiO₂": {"cell": "1.45 nm², 101 atoms before the gas, 1×1 k-points and 540 eV", "whole_molecule": {"held_by": "no bond or hydrogen bond, going by distances", "shortest_distances_Å": {"its B to the face's H": 2.43}, "bader_charge_of_the_bound_molecule_e": 0.02, "binding_energy_eV": {"r²SCAN+rVV10": -0.38, "rev-vdW-DF2": -0.39, "optB88-vdW": -0.52, "HSE06-D3(BJ)": -0.44, "ωB97M-V": -0.41, "spread": "0.14 eV (37%)"}, "vibrations": "calculated", "desorption": {"log10_prefactor_per_second_at_500_C": 14.1, "log10_rate_constant_per_second": {"r²SCAN+rVV10": [12.5, 12.7, 12.8], "rev-vdW-DF2": [12.4, 12.7, 12.8], "optB88-vdW": [11.5, 11.8, 12.1], "HSE06-D3(BJ)": [12.0, 12.3, 12.5], "ωB97M-V": [12.2, 12.5, 12.7], "spread": [1.0, 0.9, 0.7]}}}, "fastest_reaction_by_r²SCAN+rVV10_at_500_C": {"equation": "O–H* + B₂H₆ → O–BH₂* + BH₃* + H₂, with further changes of bonds", "sort": "exchange of its H with the face's O–H", "lengths_at_its_top_Å": {"O–H, parting": 0.97, "B–H, parting": 1.71, "H–H, forming": 2.11, "B–O, forming": 1.73}, "barrier_eV": {"r²SCAN+rVV10": 0.89, "rev-vdW-DF2": 0.92, "optB88-vdW": 0.97, "HSE06-D3(BJ)": 0.95, "ωB97M-V": 0.98, "spread": "0.09 eV (10%)"}, "top_eV": {"r²SCAN+rVV10": 0.51, "rev-vdW-DF2": 0.53, "optB88-vdW": 0.46, "HSE06-D3(BJ)": 0.51, "ωB97M-V": 0.56, "spread": "0.10 eV (20%)"}, "reaction_energy_with_the_by_product_in_the_gas_eV": {"r²SCAN+rVV10": 0.11, "rev-vdW-DF2": 0.05, "optB88-vdW": -0.16, "HSE06-D3(BJ)": 0.19, "ωB97M-V": -0.04, "spread": "0.35 eV (318%)"}, "the_same_with_the_product_settled_to_a_lower_form_which_the_rates_do_not_use_eV": {"r²SCAN+rVV10": -0.09, "rev-vdW-DF2": -0.18, "optB88-vdW": -0.37, "HSE06-D3(BJ)": -0.01, "ωB97M-V": -0.22, "spread": "0.36 eV"}, "vibrations": "calculated", "log10_prefactor_per_second_at_500_C": 11.1, "notes_on_the_results": {"doubts": ["Bonds other than its own changed too, and the energies include that."]}}, "log10_rate_of_the_fastest_reaction_per_site_per_second": {"r²SCAN+rVV10": [-3.3, -2.7, -2.3], "rev-vdW-DF2": [-3.5, -2.9, -2.4], "optB88-vdW": [-2.9, -2.4, -1.9], "HSE06-D3(BJ)": [-3.3, -2.7, -2.2], "ωB97M-V": [-3.7, -3.1, -2.6], "spread": [0.8, 0.7, 0.7]}}}, "comparison": {"about": "These are calculated steps on ideal slabs, and no forecast of whether or where a film grows, even where the methods agree. A rule that we built on such steps called 22 of 50 published cases of selective deposition rightly (44%), where always saying “no selectivity” gets 25. What follows comes from the same states as the rates above. The precursor's uptake is how often an empty site gains it for at least a second. Where the bound molecule stays that long, every collision is assumed to count, less any that a calculated saddle before that state turns back. Otherwise it's the collisions times the chance of its likeliest reaction that leaves its central atom there. It has a range where a product can fall back or carry that atom off, or where the whole molecule, if it ignored its neighbours, would fill most sites but leaves within a second, as the further step that uses that state up takes a second or no time. Where r²SCAN+rVV10 has a by-product leave within that second, its calculated exit is the further step, and gives no range.", "log10_of_the_precursor's_uptake_on_H-terminated Si(110)_over_that_on_SiO₂": {"r²SCAN+rVV10": [-6.3, -5.3, -4.6], "rev-vdW-DF2": [-5.8, -4.9, -4.2], "optB88-vdW": [-6.8, -5.8, -5.1], "HSE06-D3(BJ)": [-5.8, -5.0, -4.3], "ωB97M-V": [-8.3, -7.1, -6.2], "spread": [2.5, 2.2, 2.0]}, "at_500_C": "By r²SCAN+rVV10, on H-terminated Si(110) the precursor is taken up by reacting (Si–H* + B₂H₆ → Si–B₂H₅* + H₂), at about 10^-8 s⁻¹. On H-terminated Si(110) that reaction may have an easier way than the one that is given, so the rate may be too low. On H-terminated Si(110) every H is taken to stay, but some may leave as H₂ at this temperature, and the uptake at the freed atoms, which is left out, could be far faster and so overturn any lead of the other face's. On SiO₂ the precursor is taken up by reacting (O–H* + B₂H₆ → O–BH₂* + BH₃* + H₂, with further changes of bonds), at about 10^-3 s⁻¹. Its calculated uptake is at least tenfold faster on SiO₂ by all 5 methods."}, "run_times": {"about": "Measured hours of all the calculations that this pair draws on, most of which other records share. A card is a GPU.", "programs": ["dft", "dft", "PET-MAD-S 1.6.0", "simple-dftd3 1.7"], "r²SCAN+rVV10": {"core_hours": 112.4}, "rev-vdW-DF2": {"core_hours": 8.08}, "optB88-vdW": {"core_hours": 6.16}, "HSE06-D3(BJ)": {"core_hours": 20.95}, "ωB97M-V": {"core_hours": 117.61, "card_hours": 0.01}, "searches, and other runs": {"core_hours": 66.09, "card_hours": 0.1}}}